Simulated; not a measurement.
{"fragment": "CH2CC", "formula": "C3H2", "covered_by": "O*, 4 in the cell, or 3.9 a nm²", "face": "Ru(0001)", "about": "Part of a network of reactions for the thermal atomic layer deposition of Ru on itself. The slab was cut from the crystal at rev-vdW-DF2's lattice (a = 2.711, c = 4.276 Å), and is 6.4 Å thick, with its lowest 50% of atoms held. In rev-vdW-DF2's tests of this slab with Cl, CO and an adatom, a finer k-mesh than the energies' moved an energy of adsorption by up to 0.01 eV (0.5%), a wider cell (where the site was the same) by 0.01 eV (0.6%), and more held layers by 0.07 eV (3.3%), where the percentages are of those energies' mean size.", "method": "Plane-wave PAW DFT in our DFT code. rev-vdW-DF2 made the structures and vibrations, from starts that learned potentials proposed, and r²SCAN+rVV10, optB88-vdW and RPBE are single points on those structures. optB88-vdW is close kin to rev-vdW-DF2, so their agreement shows little. RPBE has no dispersion, so it binds large fragments too weakly, to the slab and to each other. A star marks what is adsorbed. Energies are electronic, with no zero-point energy unless they say so. PET-MAD ran with D3 dispersion. The slab is Ru64, with its lowest 32 atoms held, in a cell of 1.02 nm² by 25 Å, with a dipole correction. Its k-mesh is 2×2 shifted for structures and 3×3 shifted for energies, which are extrapolated from a Gaussian smearing of 0.2 eV. Each energy had a search for lower electronic states. rev-vdW-DF2's also tested for a magnet, and the other methods have spin only where it found one. In a bond or a structure the slab's atoms are marked (s) and the layer's (l), and z is from the slab's highest atom under the layer alone. Atoms count as bonded within 1.22 times the sum of their covalent radii plus 0.1 Å, and hollows of different stacking aren't told apart. Wavenumbers are with the slab held still, so by the reduced mass the stretch of a bond to one of its atoms is too low, by up to about half where that atom is much the lighter. The layer is held still too, so the stretch of a heavy atom's bond to one of its light atoms can be several times too low. The layer's copies are spectators, and whatever the equation names is added to them. Every structure has that same count, which stay whole on the slab but are arranged anew, and its energy is taken against the layer alone, as its own search arranged it, which needn't be the lowest way. What is added can squeeze the spectators into the rest of a small cell, which can cost more than on a wide face at this coverage. Only a metal atom that is added, bare or in a complex, may bond to spectators, and not if one of its ligands is their like. Any other bond to one counts as another species, and so as another step. Whether such a layer would form, or last at a process's temperature, isn't tested here.", "the_layer_alone_in_rev-vdW-DF2": {"copies_by_their_bonds": {"O to 3 Ru": 4}}, "known_errors": ["Against 9 binding energies of H, O and small molecules on Ru, Rh and Ir, derived from measurements, the mean absolute error was 0.33 eV (29% of the mean size) in rev-vdW-DF2, 0.49 (43%) in r²SCAN+rVV10, 0.33 (29%) in optB88-vdW and 0.29 (25%) in RPBE. In rev-vdW-DF2, all of them were too strong. RPBE's error is mostly that of NH₃ and two alkanes, which it binds too weakly or not at all. In rev-vdW-DF2, 7 differences between them of over 0.2 eV (0.61 on average) were 25% off, and 100% had the right sign. So rev-vdW-DF2 missed our pass mark (0.2 eV and 25%, with differences under 50% off and 85% right in sign). Trends between faces are barely tested. No measured case had a halogen, a precursor or a large ligand, or was on Mo or a compound.", "That check is of clean faces. Among spectators only two values were checked, water's binding among O on Ru and CO's barrier to burning among O on Rh (with 0.44 of a layer, against the measured 0.5), and the mean absolute error was 0.18 eV (20% of the mean size) in rev-vdW-DF2, 0.33 (37%) in r²SCAN+rVV10, 0.18 (21%) in optB88-vdW and 0.27 (30%) in RPBE. These are too few for a pass.", "A lower arrangement may exist. A fragment that is no step's reactant has seldom had such a start.", "Of 161 random states and tops on covered faces, a search twice as long from another seed found one lower by over 0.1 eV for 29 (18%), by 1.12 eV at most, and only a higher one for 25. It found one for 1 of the 2 that had none.", "In 14 random cases with no spin in the narrower cells, VASP's r²SCAN+rVV10 gave the saddles' heights over their two ends within 0.008 eV of this program's on average (1.0% of their mean size), and 0.04 eV at worst."], "search": "The learned potential PET-MAD relaxed 56 starts, and then 48 changes to the lowest. Another learned potential relaxed the lowest again. DFT relaxed 4 of the proposed structures.", "reaction": "3 CH4(g) → CH2CC* + 5 H2(g)", "its_energy_eV": {"covered": {"rev-vdW-DF2": 3.46, "r²SCAN+rVV10": 3.83, "optB88-vdW": 3.59, "RPBE": 4.59, "range": "1.13 eV, 29% of their mean size (0.37 eV without RPBE)", "signs": "agree"}, "clean": {"rev-vdW-DF2": 2.99, "r²SCAN+rVV10": 3.26, "optB88-vdW": 3.1, "RPBE": 4.05}}, "rise_from_the_clean_face_eV": {"rev-vdW-DF2": 0.47, "r²SCAN+rVV10": 0.57, "optB88-vdW": 0.48, "RPBE": 0.54, "range": "0.10 eV, 19% of their mean size (0.10 eV without RPBE)", "signs": "agree"}, "in_rev-vdW-DF2": {"bonded": "C to 3 Ru (×2); C to 1 Ru", "bonded_on_the_clean_face": "C to 3 Ru (×2); C to 1 Ru", "bonds_to_the_slab_Å": {"C1–Ru(s)": [2.02, 2.12, 2.16], "C2–Ru(s)": [2.16, 2.32, 2.44], "C3–Ru(s)": [2.22]}, "own_bonds_Å": {"C1–C2": 1.35, "C2–C3": 1.42, "C3–H4": 1.1, "C3–H5": 1.1}, "bader_charge_e": -0.69, "bader_charges_e": {"C1": -0.4, "C2": -0.36, "C3": -0.07, "H4": 0.07, "H5": 0.07}, "work_function_eV": {"the_layer_alone": 5.46, "with_it": 5.34}, "wavenumbers_cm-1": "113 217 229 328 364 373 515 647 873 918 997 1389 1548 2978 3057", "to_the_nearest_spectators_Å": ["H5–O(l) 2.85", "H4–O(l) 3.05", "H5–O(l) 3.43"], "structure_Å": "C1 0.00 0.00 1.33; C2 1.05 0.81 1.62; C3 2.21 1.44 2.14; H4 2.93 0.80 2.68; H5 2.08 2.44 2.57; Ru(s) -0.01 1.66 -0.05; Ru(s) 1.43 -0.77 -0.04; Ru(s) -1.39 -0.72 0.05; Ru(s) 2.66 1.62 -0.02; O(l) 2.82 4.80 1.16; O(l) 5.44 0.05 1.14; O(l) 0.01 4.84 1.26"}, "run_times": ["a search for a fragment's layers with the learned potential PET-MAD (82 atoms): 707 s on 16 vCPUs (AMD EPYC).", "anneals by molecular dynamics, and relaxations with a learned potential, and not DFT (68 atoms): 100 s on one shared H100.", "relaxations with a learned potential, and not DFT, 2 runs (68 to 73 atoms): 1 s each on one shared H100.", "rev-vdW-DF2 relaxation of a slab in our DFT code, 8 runs (68 to 73 atoms): 27 to 212 s each on 16 vCPUs (AMD EPYC, Intel Xeon).", "rev-vdW-DF2 single point on a slab in our DFT code, with a search for lower electronic states, 4 runs (68 to 73 atoms): 25 to 364 s each on 16 vCPUs (AMD EPYC, Intel Xeon).", "a search for a fragment's poses with the learned potential PET-MAD (69 atoms): 157 s on 16 vCPUs (AMD EPYC).", "a search for a fragment's poses among spectators with the learned potential PET-MAD (73 atoms): 127 s on 16 vCPUs (AMD EPYC).", "r²SCAN+rVV10 single point on a slab in our DFT code, with a search for lower electronic states, 2 runs (68 to 73 atoms): 237 to 387 s each on 16 vCPUs (Intel Xeon).", "optB88-vdW single point on a slab in our DFT code, with a search for lower electronic states, 2 runs (68 to 73 atoms): 101 to 125 s each on 16 vCPUs (Intel Xeon).", "RPBE single point on a slab in our DFT code, with a search for lower electronic states, 2 runs (68 to 73 atoms): 50 to 144 s each on 16 vCPUs (Intel Xeon).", "rev-vdW-DF2 force constants of an adsorbate by finite differences in our DFT code (73 atoms): 543 s on 16 vCPUs (AMD EPYC)."]}